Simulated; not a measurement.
{"formula": "CdAl4P4Se", "space_group": "R3m", "property": "surface energy and band edges", "of": {"face": "(0 1 -1 20)", "terminations": ["CdAl4P4Se, with CdAl4P4Se at 1.99 Å beneath it as cut", "CdAl4P4Se, with CdAl4P4Se at 1.99 Å beneath it as cut"]}, "method": {"name": "r²SCAN on a slab, with HSE06 for the band edges that are marked so", "program": "dft", "known_error": "We haven't tested such a face's values against measurement."}, "notes": ["The cut breaks 6.4 Al–P (2.38 to 2.39 Å), 0.9 Al–Se (2.39 Å), 0.9 Cd–P (2.49 Å) and 0.9 Cd–Se (2.63 Å) bonds per nm², for the two new faces together.", "The slab's two sides end in the same planes, but their atoms may lie differently, so its energy and stress are their means, and any pair of numbers has one for each.", "The slab is bare and stoichiometric. A learned potential (PET-OMat) chose its cut and starting positions, from which r²SCAN relaxed it, with its middle held. A reconstruction may have been missed.", "The remaining notes are on the crystal's structure and ground state.", "The gap in r²SCAN is typically 20 to 30% too narrow, by our tests."], "caution": "Some of these results are doubtful; see the notes after them.", "values": {"mean_surface_energy_J_per_m2": 0.86, "ionisation_energy_eV": null, "electron_affinity_eV": null, "mean_tensile_surface_stress_averaged_over_directions_N_per_m": 0.4, "outer_atoms_move_out_from_slab_middle_A": [{"Se": 0.4, "Al": {"least": -0.62, "greatest": -0.48}, "P": {"least": 0.03, "greatest": 0.13}, "Cd": -0.05}, {"Se": 0.41, "Al": -0.45, "P": 0.14, "Cd": -0.59}]}, "structure": {"cell": {"a": 3.923, "c": 49.153}, "sites": [["Cd", "3a", 0, 0, 0], ["Al", "3a", 0, 0, 0.1938], ["Al", "3a", 0, 0, 0.3992], ["Al", "3a", 0, 0, 0.5909], ["Al", "3a", 0, 0, 0.7965], ["P", "3a", 0, 0, 0.0507], ["P", "3a", 0, 0, 0.2423], ["P", "3a", 0, 0, 0.4477], ["P", "3a", 0, 0, 0.845], ["Se", "3a", 0, 0, 0.6396]], "relaxed_in": "r²SCAN", "starting_structure": "a calculated one, made by putting other elements into a structure from the Materials Project or the Crystallography Open Database and relaxing it with the learned potential PET-OMat", "slab": {"atoms": 90, "thickness_A": 17.9, "surface_cell": {"a": 3.92, "b": 27.95, "gamma": 90.0}}}, "ground_state": {"method": "r²SCAN", "program": "dft", "energy_above_hull_meV_per_atom": 32, "magnetic_order": "none"}, "notes_on_the_results": {"notes": ["Once relaxed, the slab seems to have an electric field inside, which tilts its levels from one face to the other. So its levels are unreliable, and aren't given as values.", "Relaxing moves Cd atoms by up to 1.1 Å, so the values are of a face that has rearranged, and may no longer end as it was cut."]}, "run_times": {"this_property": ["The learned potential PET-OMat, first guess at the structure, which DFT may not use (10 atoms): 11 s on 4 vCPUs (AMD EPYC).", "The learned potential PET-OMat, screening and relaxations of candidate slabs, 4 runs (at most 128 atoms): from 42 s (1 face) to 7.0 min (15 faces) on 16 vCPUs (AMD EPYC), summing to 11 min.", "r²SCAN relaxation in a fixed cell, 7 runs (cell with vacuum): from 16 s (20 atoms, 15 k-points, 5 steps) to 72 s (90 atoms, 6 k-points, 6 steps) on 16 vCPUs (AMD EPYC), summing to 4.8 min.", "r²SCAN single point, 21 runs: from 13 s (10 atoms, 272 k-points) to 6.1 min (120 atoms, 28 k-points, cell with vacuum) on 16 vCPUs, summing to 38 min.", "r²SCAN single point, 6 runs: from 13 s (10 atoms, 78 k-points) to 31 s (60 atoms, 2 k-points, cell with vacuum) on 4 vCPUs (AMD EPYC), summing to 2.1 min.", "r²SCAN single point with band energies, 2 runs (90 atoms, cell with vacuum): 2.3 min (6 k-points, bands at 17 k-points) and 2.9 min (16 k-points, bands at 15 k-points) on 16 vCPUs (AMD EPYC).", "r²SCAN single point with band energies (10 atoms, 49 k-points, bands at 1 k-point): 6 s on 4 vCPUs (AMD EPYC).", "HSE06 single point with band energies (10 atoms, 49 k-points, bands at 1 k-point): 14 s on 16 vCPUs (AMD EPYC).", "HSE06 single point, 3 runs (cell with vacuum): from 48 s (20 atoms, 18 k-points) to 2.7 min (60 atoms, 5 k-points) on 16 vCPUs (AMD EPYC), summing to 4.4 min.", "Together these used 17 vCPU-hours.", "These runs were for 6 cuts of its faces together."]}}